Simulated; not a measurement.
{"formula": "MnCmTeO6", "space_group": "C2/c", "property": "band gap", "method": {"name": "HSE06, without phonons or spin–orbit coupling, but for the values that name the coupling", "program": "dft", "known_error": "We have no test on such magnets, and in our tests on four magnetic dioxides of actinides HSE06 missed the measured gap by 0.3 eV on average."}, "notes": ["Whether the gap is direct is judged in the zone of the magnetic cell, which is twice as large as the crystal's primitive cell and folds its bands.", "Excitations within a partly filled d shell can absorb light far below this gap.", "That is with the moments along c, and is only an estimate, since a magnet's band edges may be other states in the two methods.", "The remaining notes are on the crystal's structure and ground state.", "Nearly all the compounds of Cm from which the hull is built are copies of like elements' compounds, so a missing competing phase is likelier than usual.", "r²SCAN+U can choose the wrong magnetic order, or give one to a crystal that really has none.", "With a U, an order of the d orbitals can distort a crystal far more than it really does."], "structure": {"cell": {"a": 5.322, "b": 8.799, "c": 10.061, "beta": 91.56}, "sites": [["Mn", "4e", 0, 0.3286, 0.25], ["Cm", "4a", 0, 0, 0], ["Te", "4e", 0, 0.6652, 0.25], ["O", "8f", 0.1304, 0.4962, 0.3562], ["O", "8f", 0.1604, 0.1932, 0.8652], ["O", "8f", 0.192, 0.1752, 0.3509]], "relaxed_in": "r²SCAN+U (U = 1.7 eV on Mn)", "starting_structure": "a guess, made by putting other elements into another crystal's structure, with its cell estimated from like compounds, by learned potentials and a fit to DFT's volumes"}, "values": {"band_gap_eV": 3.0, "gap_type": "indirect", "least_direct_gap_eV": 3.05, "band_gap_with_spin_orbit_eV": 2.97, "sizes_of_the_largest_moments_within_atomic_spheres_μB": {"Cm": 6.46, "Mn": 3.35}}, "ground_state": {"method": "r²SCAN+U", "program": "dft", "energy_above_hull_meV_per_atom": 0, "band_gap_eV": 1.44, "band_gap_with_spin_orbit_eV": 1.4, "magnetic_order": "antiferromagnetic"}, "notes_on_the_results": {"notes": ["The gap with spin–orbit coupling is HSE06's, less the 0.03 eV that the coupling takes from the gap in r²SCAN+U on this structure.", "The remaining notes are on the crystal's structure and ground state.", "The crystal's relaxation began in space group P-31c with 18 atoms in the primitive cell, and didn't keep that symmetry."]}, "run_times": {"this_property": ["HSE06 single point with band energies (36 atoms, 16 k-points, bands at 6 k-points, spin-polarised): 13 min on 32 vCPUs (Intel Xeon)."]}}